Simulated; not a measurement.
{"material": "amorphous Si₃₇B₃₅Al₂₈ oxide", "nominal_atomic_percent": {"Al": 10.43, "B": 13.04, "O": 62.76, "Si": 13.78}, "how_its_cells_were_made": "The learned potential PET-MAD-S 1.6 cooled 6 melts of about 102 atoms (starting temperature 4200 to 4400 K) at 120 K/ps, with its pressure corrected to DFT's, to 45% of their starting temperature, and then to 300 K in a few ps. VASP, in r²SCAN+rVV10 without spin, then relaxed each glass's atoms and volume at 0 K. Springs kept the hot anions from pairing. So fast a quench leaves more disorder than a real glass has, and the composition may really crystallise or unmix.", "caution": "Some of these results are doubtful; see the notes after them.", "cells": 6, "density": {"method": "The volume that VASP's r²SCAN+rVV10 gave after the learned potential's quench.", "known_error": "It was 4% from the measured density (root mean square) in 45 oxide glasses and dense films.", "g_per_cm3": 2.23}, "thermal_conductivity": {"method": "Calculated by the harmonic theory of Allen and Feldman, in r²SCAN+rVV10 without spin, by our plane-wave PAW DFT code. That relaxed each cell's atoms again at its volume, to 0.003 eV/Å, and found its force constants by perturbation theory, at 500 eV and Γ. They were interpolated to 4×4×4 wavevectors, with the long-ranged forces of the Born charges. A mode's diffusivity sums its couplings to the others by the heat flux, and we gave that sum's delta function a Gaussian's standard deviation of 1.6 to 1.7 meV, which is four spacings of the lower half of the modes. The modes have Bose–Einstein statistics, and the structure is frozen at every temperature. Anharmonicity, the long free paths of sound waves, any electrons' heat and a film's interfaces are left out.", "known_error": "It usually reads low, and it failed its check on films. For about 55 bulk oxide glasses at room temperature, it gave a median 0.8 of the measured value, and 0.65 to 1.1 for eight in ten. About a quarter of those were measured as diffusivities, which we multiplied by our own heat capacities. For 19 oxide and nitride films the median was 0.8 too, but that range was 0.5 to 1.6, and it predicted the changes between one laboratory's films no better than assuming none. In–Zn and In–Ga–Zn oxides read 0.45 to 0.75, and no oxide of Hf or Zr could be checked. Other temperatures are nearly unchecked, and the cold values can be much lower still, as Si₃N₄'s was at 100 K.", "numerical_tests": "In tests on three to fourteen oxide cells each, other k-points, a higher cutoff or HSE06 moved the value at 300 K by under 2%. Twice the atoms moved Al₂O₃'s by 2%, and SiO₂'s by −1 ± 8%. VASP's force constants, with our own sum, agreed within 3% in two cells.", "cautions": ["Some of these results are doubtful; see the notes after them."], "at_300_k_w_per_m_k": 0.757, "its_standard_error_over_the_cells": 0.02, "by_cell_at_300_k_w_per_m_k": {"1": 0.784, "2": 0.691, "3": 0.758, "4": 0.778, "5": 0.702, "6": 0.828}, "thermal_diffusivity_at_300_k_mm2_per_s": 0.428, "by_temperature_w_per_m_k": {"100 K": 0.374, "150 K": 0.516, "200 K": 0.62, "250 K": 0.698, "300 K": 0.757, "400 K": 0.84, "500 K": 0.892, "600 K": 0.928}, "notes_on_the_results": {"cautions": ["In cells 3 and 6, some interpolated modes away from Γ are imaginary, and are left out."]}}, "minimum_thermal_conductivity": {"method": "Cahill and Pohl's formula, for comparison, with the speeds of sound from Voigt's averages of VASP's r²SCAN+rVV10 elastic constants. For those a learned potential proposed how the ions follow a strain.", "known_error": "For about 75 oxides and nitrides, the value at 300 K was a median 1.0 times the measured one, and 0.7 to 1.6 for eight in ten. Such cells' Young's moduli average about a fifth under the measured ones, so the speeds are probably a tenth low.", "longitudinal_and_transverse_speeds_km_per_s": [5.28, 3.11], "at_300_k_w_per_m_k": 1.0, "at_high_temperature_w_per_m_k": 1.1}, "thermodynamics": {"method": "Our harmonic sums over the same r²SCAN+rVV10 modes of our DFT code, at constant volume.", "known_error": "They weren't checked against measurements. They leave out anharmonicity, expansion, the glass transition and the configurational entropy.", "heat_capacity_j_per_g_k": {"100 K": 0.288, "150 K": 0.445, "200 K": 0.58, "250 K": 0.696, "300 K": 0.795, "400 K": 0.947, "500 K": 1.05, "600 K": 1.13}, "vibrational_entropy_at_300_k_j_per_k_and_mole_of_atoms": 13.9, "zero_point_energy_mev_per_atom": 109.0}, "vibrations": {"method": "Our sums over the same harmonic r²SCAN+rVV10 modes and Allen–Feldman diffusivities of our DFT code, with the cells pooled. A participation ratio is 1 where all atoms share a mode's energy equally.", "known_error": "They weren't checked against measurements. In four cells of various glasses, VASP's wavenumbers agreed within about 5 cm⁻¹ (root mean square). So small a cell describes the lowest band poorly, and overstates a localised mode's participation ratio.", "columns": ["per cent of the modes", "their mean diffusivity in mm²/s", "per cent of the conductivity at 300 K", "their mean participation ratio at Γ", "per cent of the infrared intensity at Γ, by the Born charges of every cell"], "by_wavenumber_per_cm": {"0 to 100": [6.2, 0.777, 19.4, 0.43, 0.1], "100 to 200": [11.6, 0.576, 26.0, 0.43, 0.4], "200 to 300": [11.5, 0.466, 19.3, 0.41, 1.7], "300 to 400": [10.9, 0.386, 13.6, 0.42, 3.2], "400 to 500": [9.2, 0.312, 8.0, 0.4, 5.6], "500 to 600": [7.2, 0.268, 4.6, 0.34, 4.6], "600 to 700": [8.5, 0.252, 4.1, 0.28, 6.3], "700 to 800": [7.0, 0.236, 2.5, 0.28, 6.7], "800 to 900": [5.1, 0.145, 0.9, 0.18, 6.6], "900 to 1000": [3.5, 0.077, 0.2, 0.12, 5.9], "1000 to 1100": [5.8, 0.146, 0.6, 0.14, 15.7], "1100 to 1200": [4.5, 0.188, 0.4, 0.12, 12.2], "1200 to 1300": [2.6, 0.15, 0.1, 0.09, 8.2], "1300 to 1400": [2.2, 0.165, 0.1, 0.09, 8.5], "1400 to 1500": [2.6, 0.198, 0.1, 0.09, 9.1], "1500 to 1600": [1.2, 0.142, 0.0, 0.05, 4.5], "1600 to 1700": [0.1, 0.028, 0.0, 0.02, 0.1], "1700 to 1800": [0.1, 0.003, 0.0, 0.03, 0.1], "2000 to 2100": [0.1, 0.024, 0.0, 0.02, 0.3]}}, "dielectric_response": {"method": "Perturbation theory in r²SCAN+rVV10 by our DFT code, on a shifted 2×2×2 mesh, with the ions' part from the harmonic modes at Γ. One soft mode can dominate that part in a cell, so these are medians over every cell.", "known_error": "These weren't themselves checked against measurements. In 356 oxide cells both constants were a median 2% above those of a method in VASP, whose static constant erred by about 25% against measured oxides. That one was 1.6 to 1.8 times too high for five of nine films with much La or Zr, and only 0.4 to 0.6 of the four highest measured constants, those of Nb₂O₅, SrTa₂O₆, LaLuO₃ and a bismuth borate.", "electronic_dielectric_constant": 2.24, "static_dielectric_constant": 4.61, "mean_born_charges_e": {"Al": 2.7, "B": 2.18, "O": -1.6, "Si": 3.15}}, "notes_on_the_results": {"caution": ["In these cells, as last relaxed in r²SCAN+rVV10 by our DFT code, boron has only two neighbours within 2 Å at 1 of 80 sites. The learned potential's fast quench often leaves such atoms, which a real glass needn't have. In r²SCAN+rVV10, cells with them typically have a harmonic mode at 1,800 to 2,100 cm⁻¹, which cells without them lack."]}, "run_times": ["r²SCAN+rVV10 relaxation, perturbation theory with a field and Allen–Feldman sums in our DFT code, 6 runs (102 atoms): 348 to 463 s each on 16 vCPUs (AMD EPYC)."]}